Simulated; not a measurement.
{"formula": "Ra2GdPaO6", "space_group": "Fm-3m", "property": "refractive index and optical absorption", "method": {"name": "r²SCAN by independent particles, moved to HSE06's gap, without excitons, local fields, phonons or spin–orbit coupling", "program": "dft", "known_error": "We have no test on magnets, and in our tests on 54 other crystals with direct gaps over 1.2 eV, it missed the refractive index measured below the gap by 3% on average."}, "notes": ["Spin–orbit coupling, which is left out, narrows the band gap by an estimated 0.26 eV, and may move the onsets by as much.", "The onsets share the error of HSE06's gap. In our three tests on gaps that end in an empty f level, HSE06 without spin–orbit coupling lay 0 to 1.1 eV above the measured optical gap.", "The remaining notes are on the crystal's structure and ground state.", "Nearly all the compounds of Ra from which the hull is built are copies of like elements' compounds, so a missing competing phase is likelier than usual.", "Few compounds of Pa have been made, so a missing competing phase is likelier than usual.", "The gap in r²SCAN is typically 20 to 30% too narrow, by our tests.", "With spin–orbit coupling a gap in r²SCAN is usually too narrow, so it needn't be nearer the real one than the gap without.", "r²SCAN can choose the wrong magnetic order, or give one to a crystal that really has none."], "caution": "The crystal's structure or ground state is in some doubt; see the notes after the results.", "structure": {"cell": {"a": 8.924}, "sites": [["Ra", "8c", 0.25, 0.25, 0.25], ["Gd", "4a", 0, 0, 0], ["Pa", "4b", 0.5, 0.5, 0.5], ["O", "24e", 0.2561, 0, 0]], "relaxed_in": "r²SCAN", "starting_structure": "a guess, made by putting other elements into another crystal's structure, with its cell estimated from like compounds, by learned potentials and a fit to DFT's volumes"}, "values": {"refractive_index_at_long_wavelengths": 1.94, "electronic_permittivity": 3.78, "refractive_index_at_589_nm": 1.97, "abbe_number": 48, "onset_of_direct_absorption_at_1_per_μm_eV": 6.07, "onset_above_band_gap_eV": 0.72, "onset_of_direct_absorption_at_10_per_μm_eV": 6.63, "direct_absorption_at_589_nm_per_μm": 0, "efficiency_of_an_ideal_solar_cell_0.5_μm_thick_by_direct_absorption_percent": 0.0}, "ground_state": {"method": "r²SCAN", "program": "dft", "energy_above_hull_meV_per_atom": 0, "magnetic_order": "ferromagnetic", "kind_of_order_is_decided_in_this_method": false}, "notes_on_the_results": {"notes": ["Every transition is moved up by 1.75 eV, which makes the least direct gap 5.41 eV, as in HSE06. The band gap in HSE06 is 5.35 eV, and without phonons nothing is absorbed between the two.", "The transition across r²SCAN's least direct gap, at X, is forbidden or nearly so: its Kane energy 2|p|²/m is under 0.01 eV. The first transition at that point whose mean Kane energy is 1 eV or more lies 1.37 eV higher.", "Direct absorption that is under 1 per μm, but can still matter in a thick piece, begins at the least direct gap of 5.41 eV.", "Up to 12 eV, the mean ε₂, smoothed by 0.1 eV, has peaks of 7.4 at 9.5 eV and 3.5 at 11.2 eV.", "In a magnet one shift for all transitions is crude, and those within an ion's own shell, which colour many such crystals, are missing. If p, d or f levels of Pa form a band edge, spin–orbit coupling mixes them, which can brighten a weak or forbidden transition, though not one that parity forbids. r²SCAN misplaces the f levels of Gd and Pa, so the transitions from or to them are unreliable.", "The remaining notes are on the crystal's structure and ground state.", "The magnetic order is undecided, since the lowest states are too close to rank with confidence."]}, "run_times": {"this_property": ["HSE06 single point with band energies, 2 runs (10 atoms, 3×3×3 k-mesh, spin-polarised): 44 s (bands at 1 k-point) and 88 s (bands at 4 k-points) on 16 vCPUs.", "r²SCAN single point with independent-particle optics, 2 runs (10 atoms, 6×6×6 k-mesh, spin-polarised): 25 s (1 k-point for the optics, 54 empty bands) and 2.9 min (70 empty bands, k·p interpolation between the k-points) on 4 vCPUs (AMD EPYC).", "Together these used 49 vCPU-minutes."]}}